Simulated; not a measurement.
{"material": "amorphous Zr₅₂Ta₂₅Al₂₃ oxide", "family": "optical oxide films and glasses", "design": {"base": "Zr", "second": "Ta", "second_percent": 25, "third": "Al", "third_percent": 23, "fourth": null, "fourth_percent": 0}, "nominal_atomic_percent": {"Al": 7.64, "O": 66.78, "Ta": 8.31, "Zr": 17.28}, "method": "One cell of this glass, which learned potentials quenched from the melt and DFT then relaxed. One cell's values scatter about the glass's. Springs kept the hot anions from pairing. So fast a quench leaves more disorder than a real glass has, and the composition may really crystallise or unmix. VASP then calculated the cells in r²SCAN+rVV10 at one k-point, without spin. A cell counts as relaxed if no force is over 0.15 eV/Å. A learned potential proposes how the ions follow a strain or a field, and directions in which it slides are pinned. That can leave one cell's modulus a fifth too high. The moduli are Voigt's averages, an upper bound. Neighbours are counted within 1.32 times the cation's usual distance to its three nearest anions, and their means are over the cations. The mean bond length averages each kind of bond's median. The formation energy is from the elements' crystals and molecules, whose runs had their own cutoff and k-meshes, with no correction. The electrons' responses are plain r²SCAN's. The spectrum is of independent electrons on a finer mesh, with the empty bands raised by HSE06's shift. Tauc's line is fitted where α is 30,000 to 200,000 per cm, and no gap is given where it ends well below the cells' lowest transitions. The index is at 633 nm, from ε∞ in a finite field, with that spectrum's dispersion.", "check_against_measurements": {"summary": "Against measurements on dense films and bulk glasses of oxides and oxynitrides, this method's mean error, and its root-mean-square error in a change, were: density 1% low and 5% (45 cases); Young's modulus 18% low and 21% (29 cases); index 1% high and 3% (34 cases); dielectric constant κ 3% low and 37% (76 cases); Tauc gap 13% low and 23% (31 cases, and 1 with no value). Over amorphous materials of all sorts, they were 1% high and 2% for 50 bond lengths, and 1% high and 13% for 53 coordination numbers. No formation energy or thermal conductivity was compared.", "properties": {"density": {"bar": "met", "least_change_taken_as_resolved": "12%"}, "Young's modulus": {"bar": "missed, with an error in a change of 21% (23% among films), against a bar of 11% and 64% for predicting no change", "least_change_taken_as_resolved": "26%"}, "refractive index": {"bar": "missed, with an error in a change of 4.1% among films, against a bar of 3.5% and 19% for predicting no change", "least_change_taken_as_resolved": "7%"}, "dielectric constant κ": {"bar": "missed, with an error in a change of 37% (45% among films), against a bar of 15% and 90% for predicting no change", "least_change_taken_as_resolved": "57%"}, "Tauc gap": {"bar": "missed, with an error in a change of 23%, against a bar of 9% and 39% for predicting no change", "least_change_taken_as_resolved": "26%"}, "mean bond length": {"bar": "missed, with an error in a change of 2.7% among films, against a bar of 2% and 22% for predicting no change", "least_change_taken_as_resolved": "4%"}, "mean coordination number": {"bar": "missed, with an error in a change of 13% (15% among films), against a bar of 10% and 69% for predicting no change", "least_change_taken_as_resolved": "17%"}}}, "known_limit": "In the comparison with measurements, five of nine films with much La or Zr had a calculated κ of 1.6 to 1.8 times the measured one, though two of LaLuO₃ had a third too little. So a rise in κ that comes from adding either may not be real.", "atoms_in_the_cell": {"Al": 8, "O": 66, "Ta": 8, "Zr": 17}, "density_g_per_cm3": 5.742, "youngs_modulus_gpa": 114.717, "mean_coordination": 5.788, "mean_bond_length_angstrom": 2.046, "formation_energy_ev_per_atom": -3.355, "static_dielectric_constant": 16.065, "refractive_index": 2.057, "tauc_gap_ev": 4.916, "bulk_modulus_gpa": 102.585, "shear_modulus_gpa": 43.664, "electronic_dielectric_constant": 4.089, "hse06_gap_between_levels_at_gamma_ev": 4.829, "failures": [], "structure_from_the_learned_potential": {"cubic_cell_side_angstrom": 10.778, "positions_angstrom": {"Al": [[4.578, 8.426, 3.206], [0.847, 8.73, 4.64], [1.184, 10.465, 6.96], [8.153, 3.736, 5.108], [9.572, 3.215, 9.906], [5.111, 5.274, 3.147], [7.076, 10.654, 2.726], [9.421, 5.27, 8.282]], "O": [[1.305, 7.26, 3.796], [8.514, 6.631, 7.509], [1.534, 2.754, 0.535], [3.383, 8.395, 10.498], [0.226, 5.286, 2.278], [7.844, 8.842, 6.563], [10.727, 5.448, 7.075], [3.365, 5.651, 0.441], [0.804, 2.944, 7.202], [3.876, 5.666, 7.806], [3.724, 0.185, 9.441], [5.597, 0.384, 4.498], [7.861, 1.242, 6.884], [0.018, 4.69, 9.486], [5.312, 10.174, 0.321], [2.648, 0.823, 7.069], [4.978, 2.504, 10.23], [10.332, 1.611, 9.512], [2.127, 6.336, 6.199], [8.461, 7.768, 4.106], [8.238, 2.043, 10.594], [2.408, 4.209, 2.338], [5.182, 10.399, 7.069], [4.664, 4.284, 4.559], [3.097, 3.503, 6.683], [1.586, 10.312, 0.371], [8.646, 7.099, 1.126], [10.571, 7.958, 5.884], [7.126, 4.632, 6.262], [6.629, 0.207, 9.098], [4.061, 6.721, 3.02], [0.125, 9.918, 3.656], [4.407, 8.737, 4.915], [0.929, 2.253, 3.575], [1.963, 6.6, 9.074], [9.057, 5.295, 4.829], [8.18, 0.071, 4.093], [5.375, 2.709, 7.452], [2.858, 3.626, 9.308], [9.822, 3.832, 0.824], [3.582, 1.456, 1.513], [8.974, 3.504, 8.219], [5.561, 5.821, 9.593], [1.275, 4.283, 4.874], [10.118, 10.51, 7.329], [0.996, 7.178, 0.794], [6.117, 6.763, 1.213], [10.198, 7.366, 9.368], [10.036, 9.733, 10.211], [9.45, 2.546, 5.266], [8.062, 10.586, 1.189], [6.934, 2.93, 4.153], [5.519, 6.595, 6.025], [10.27, 1.385, 1.832], [6.68, 8.348, 9.564], [3.382, 1.739, 4.657], [6.308, 8.957, 2.805], [0.591, 0.946, 5.668], [6.687, 6.011, 3.588], [1.183, 9.11, 8.133], [8.396, 5.452, 9.899], [6.197, 1.261, 2.112], [2.104, 9.457, 5.691], [5.045, 3.892, 2.031], [4.325, 8.185, 8.196], [3.486, 9.491, 2.401]], "Ta": [[9.591, 0.558, 0.235], [7.498, 7.405, 2.604], [1.759, 2.588, 5.497], [3.734, 6.71, 9.629], [5.25, 9.753, 9.116], [6.989, 6.695, 10.339], [0.602, 3.316, 1.979], [3.383, 10.525, 0.824]], "Zr": [[2.121, 6.242, 2.195], [9.76, 1.832, 7.245], [5.1, 4.469, 6.534], [3.799, 2.099, 8.38], [1.077, 8.623, 10.041], [10.204, 5.91, 0.312], [7.076, 10.605, 5.961], [7.568, 6.674, 5.744], [5.197, 2.374, 3.547], [6.419, 1.275, 0.07], [3.718, 7.443, 6.421], [10.128, 0.865, 3.916], [3.865, 10.695, 5.542], [3.494, 3.486, 0.584], [0.208, 5.928, 5.138], [9.713, 8.48, 7.65], [1.776, 4.831, 7.84]]}}, "structure_relaxed_by_dft": {"cubic_cell_side_angstrom": 10.728, "positions_angstrom": {"Al": [[4.537, 8.418, 3.15], [0.806, 8.685, 4.645], [1.169, 10.41, 6.943], [8.13, 3.747, 5.08], [9.608, 3.129, 9.886], [5.1, 5.258, 3.134], [7.122, 10.574, 2.667], [9.365, 5.252, 8.3]], "O": [[1.285, 7.228, 3.801], [8.391, 6.6, 7.568], [1.534, 2.761, 0.5], [3.265, 8.385, 10.477], [0.214, 5.221, 2.337], [7.781, 8.801, 6.563], [10.638, 5.423, 7.064], [3.365, 5.642, 0.47], [0.808, 2.934, 7.192], [3.842, 5.688, 7.795], [3.636, 0.173, 9.386], [5.569, 0.421, 4.495], [7.807, 1.296, 6.797], [0.048, 4.62, 9.475], [5.258, 10.155, 0.285], [2.622, 0.837, 7.018], [4.986, 2.477, 10.185], [10.417, 1.547, 9.473], [2.094, 6.331, 6.202], [8.391, 7.8, 4.098], [8.341, 1.884, 10.561], [2.423, 4.165, 2.348], [5.133, 10.352, 7.035], [4.662, 4.261, 4.536], [3.091, 3.509, 6.679], [1.356, 10.29, 0.373], [8.627, 7.076, 1.104], [10.472, 7.931, 5.887], [7.084, 4.619, 6.233], [6.615, 0.251, 9.009], [4.046, 6.701, 3.001], [0.128, 9.858, 3.616], [4.367, 8.729, 4.857], [0.969, 2.225, 3.59], [1.935, 6.568, 9.079], [8.995, 5.317, 4.809], [8.146, 0.072, 4.087], [5.362, 2.702, 7.405], [2.886, 3.648, 9.279], [9.768, 3.769, 0.855], [3.532, 1.419, 1.463], [8.95, 3.459, 8.229], [5.551, 5.816, 9.528], [1.287, 4.284, 4.878], [10.056, 10.475, 7.285], [0.964, 7.114, 0.835], [6.092, 6.83, 1.148], [10.148, 7.214, 9.327], [9.872, 9.583, 9.906], [9.442, 2.576, 5.235], [8.178, 10.424, 1.214], [6.967, 2.951, 4.066], [5.467, 6.605, 5.996], [10.271, 1.38, 1.841], [6.665, 8.356, 9.461], [3.381, 1.765, 4.621], [6.255, 8.95, 2.775], [0.589, 0.931, 5.642], [6.66, 6.008, 3.554], [1.174, 9.046, 8.095], [8.353, 5.356, 9.908], [6.218, 1.223, 2.077], [2.084, 9.393, 5.681], [5.06, 3.886, 2.004], [4.292, 8.164, 8.199], [3.432, 9.454, 2.321]], "Ta": [[9.725, 0.428, 0.194], [7.465, 7.406, 2.575], [1.76, 2.575, 5.482], [3.724, 6.689, 9.606], [5.241, 9.733, 9.053], [7.001, 6.693, 10.242], [0.619, 3.26, 1.989], [3.255, 10.471, 0.736]], "Zr": [[2.111, 6.194, 2.22], [9.71, 1.829, 7.195], [5.062, 4.484, 6.512], [3.789, 2.102, 8.338], [1.028, 8.492, 9.98], [10.138, 5.815, 0.368], [7.042, 10.568, 5.92], [7.518, 6.675, 5.741], [5.224, 2.366, 3.521], [6.448, 1.266, 0.052], [3.657, 7.47, 6.398], [10.085, 0.859, 3.881], [3.832, 10.669, 5.493], [3.496, 3.479, 0.58], [0.195, 5.91, 5.131], [9.611, 8.465, 7.695], [1.739, 4.81, 7.833]]}}, "run_times": ["melt and quench on the learned potential PET-MAD-S 1.6 (with VASP's single points, to correct its pressure), 6 runs (99 to 102 atoms): 6,328 to 7,363 s each on 4 vCPUs (AMD EPYC).", "r²SCAN+rVV10 relaxation in VASP, 6 runs (99 to 102 atoms): 435 to 997 s each on 16 vCPUs (AMD EPYC, Intel Xeon).", "r²SCAN response to a field in VASP, 4 runs (99 to 102 atoms): 1,849 to 2,723 s each on 16 vCPUs (AMD EPYC).", "r²SCAN+rVV10 force constants in VASP, 4 runs (99 to 102 atoms): 442 to 719 s each on 16 vCPUs (AMD EPYC, Intel Xeon).", "r²SCAN+rVV10 elastic constants in VASP, 6 runs (99 to 102 atoms): 769 to 2,675 s each on 16 vCPUs (AMD EPYC).", "HSE06 levels in VASP, 4 runs (99 to 102 atoms): 205 to 414 s each on 16 vCPUs (AMD EPYC, Intel Xeon).", "r²SCAN optical spectrum in VASP, 4 runs (99 to 102 atoms): 662 to 1,286 s each on 16 vCPUs (AMD EPYC)."]}